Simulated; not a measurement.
{"formula": "Y2NpO6", "space_group": "Immm", "property": "magnetic ordering temperature, exchange couplings and magnons", "method": {"name": "r²SCAN+U (U = 1 eV on Np) fit to collinear orders' energies, with a classical Monte Carlo", "program": "The DFT code and UppASD 6.0.2", "known_error": "Our tests had too few crystals with such spins to give its error."}, "notes": ["These values belong to the calculated collinear order, which may well not be the real one, and another order would have others.", "The couplings are from the energies of collinear orders, with the relaxed crystal held. 16 runs were made, in cells of up to 36 atoms. The k-meshes have 24 to 50 points.", "The Curie–Weiss temperature is much rougher than an ordering temperature, and can have the wrong sign where couplings compete.", "With the same couplings, quantum spins S would have mean-field and Curie–Weiss temperatures (S + 1)/S times as large as these classical ones.", "With a U the couplings and magnons may still be too strong. Classical spins order too low, which can hide that in the temperature.", "The remaining notes are on the crystal's structure and ground state.", "The ground state's moments on neptunium are the spins alone, without the orbital moments that spin–orbit coupling brings. The real moments on neptunium, and their order, may be quite different, or they may vanish.", "With spin–orbit coupling a gap in r²SCAN+U is usually too narrow, so it needn't be nearer the real one than the gap without.", "r²SCAN+U can choose the wrong magnetic order, or give one to a crystal that really has none."], "caution": "The crystal's structure or ground state is in some doubt; see the notes after the results.", "structure": {"cell": {"a": 3.885, "b": 5.302, "c": 10.911}, "sites": [["Y", "4i", 0, 0, 0.3364], ["Np", "2a", 0, 0, 0], ["O", "4h", 0, 0.2685, 0.5], ["O", "8l", 0, 0.2418, 0.1555]], "relaxed_in": "r²SCAN+U (U = 1 eV on Np)", "starting_structure": "a calculated one, made by putting other elements into a structure from the Materials Project or the Crystallography Open Database and relaxing it with the learned potential PET-OMat"}, "values": {"neel_temperature_K": null}, "ground_state": {"method": "r²SCAN+U", "program": "dft", "energy_above_hull_meV_per_atom": 8, "magnetic_order": "antiferromagnetic", "kind_of_order_is_decided_in_this_method": false}, "notes_on_the_results": {"notes": ["Because of the f moments of Np, none of the figures below is given as a value.", "They are fitted to E = −Σ J e·e over pairs of unit vectors, so a positive J favours parallel spins. There are 5 couplings, out to 7.8 Å, which take in those of longer bonds. Of the couplings, 1 is too small to tell from none, and taken as none. The fit misses the energies by 0.05 meV per spin, where those energies span 10 meV per spin. The spins are Np 1.0 μB, by the orders' net moments. Spin–orbit coupling is left out, and the functional describes the f moments of Np badly, so what follows may be far from the truth.", "The chief couplings in meV, each with the first atom's number of such neighbours and how their spins lie: Np–Np +4.78 (2 at 3.89 Å, parallel), −0.24 (2 at 5.30 Å, opposed), +0.04 (4 at 6.57 Å, opposed), +1.85 (2 at 7.77 Å, parallel).", "All of one atom's couplings add up to: Np +13.6 meV. In such a sum each counts as positive where it favours this order. In the model, parallel spins lie 0.33 meV per spin above this order, with the structure held.", "In the model this order is stable against every small turn, so no spiral, canting or other order lies lower.", "In a classical Monte Carlo (UppASD) it orders at 8.9 K, against 53 K in mean field. In two directions or three the order has next to no stiffness against a slow twist, since its couplings are weak there, or cancel. The Monte Carlo's figure then rests on what little holds the order together, and on the shape of the sample that was simulated, so it isn't given as a value. Whether and where the real crystal orders would also depend on quantum fluctuations and on the anisotropy, which is left out. The Curie–Weiss temperature is +50 K for these classical spins.", "Magnons, by UppASD's linear spin-wave theory without anisotropy: their band is 41 meV wide, and long waves travel at 3.5 km/s in the fastest direction. The long waves' speed in the slowest direction couldn't be settled.", "The remaining notes are on the crystal's structure and ground state.", "The magnetic order is undecided, since the lowest states are too close to rank with confidence.", "The gap depends on the order: in r²SCAN+U and on the same k-points, another state, with a net moment of 1.0 μB per formula unit, has a gap that is 0.10 eV narrower."]}, "run_times": {"this_property": ["r²SCAN+U single point, 8 runs (18 atoms, spin-polarised): from 50 s to 88 s (both of those: 50 k-points) on 4 vCPUs (Intel Xeon), summing to 8.9 min.", "r²SCAN+U single point, 8 runs (36 atoms, spin-polarised): from 27 s (25 k-points) to 86 s (24 k-points) on 16 vCPUs (Intel Xeon), summing to 7.5 min.", "UppASD, classical Heisenberg Monte Carlo temperature scan with the model's ground state and spin waves (2 spins and 10 couplings per cell, supercells of some thousands of spins): 20 s on 16 vCPUs (Intel Xeon).", "Together these used 2.7 vCPU-hours."]}}